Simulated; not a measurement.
{"formula": "Ba2MnSbO6", "space_group": "I4/mmm", "property": "Bader charges", "method": {"name": "r²SCAN+U (U = 1.7 eV on Mn), with Bader's analysis of the density", "program": "our DFT code", "known_error": "In our tests on over 100 crystals, our DFT code's and VASP's mean charges of an element differed by 0.01 e in the median, and by about 0.3 e at most, in perchlorates, where our DFT code's match a calculation with all the electrons."}, "notes": ["A Bader charge is not an oxidation state: in a salt it's usually smaller, and in an alloy it also counts how the atoms share the space.", "Our own script averages the atoms' charges, and gives any maximum of the density on a bond between two like atoms of a non-metal or metalloid to those atoms.", "The values leave out spin–orbit coupling.", "The remaining notes are on the crystal's structure and ground state.", "In our tests on oxides, the gap in r²SCAN with a U missed measured ones by 0.5 eV on average, and was about as often too wide as too narrow.", "r²SCAN+U can choose the wrong magnetic order, or give one to a crystal that really has none.", "With a U, an order of the d orbitals can distort a crystal far more than it really does."], "values": {"mean_charges_e": {"Ba": 1.59, "Mn": 1.85, "Sb": 3.01, "O": -1.34}, "mean_basin_volumes_Å3": {"Ba": 21.0, "Mn": 8.1, "Sb": 8.8, "O": 12.6}}, "structure": {"cell": {"a": 5.624, "c": 8.524}, "sites": [["Ba", "4d", 0, 0.5, 0.25], ["Mn", "2a", 0, 0, 0], ["Sb", "2b", 0, 0, 0.5], ["O", "4e", 0, 0, 0.271], ["O", "8h", 0.2454, 0.2454, 0]], "relaxed_in": "r²SCAN+U (U = 1.7 eV on Mn)", "starting_structure": "a calculated one from the Open Quantum Materials Database"}, "ground_state": {"method": "r²SCAN+U", "program": "our DFT code", "energy_above_hull_meV_per_atom": 0, "magnetic_order": "ferromagnetic"}, "notes_on_the_results": {"notes": ["The remaining notes are on the crystal's structure and ground state.", "The gap depends on the magnetic order: on the k-points of the final runs in r²SCAN+U, an order with opposed spins at +13.6 meV per Mn has a gap about 0.7 eV wider than the given order's.", "The search for its ground state included starts in which octahedra of Mn had been given a Jahn–Teller distortion, and the lowest state came from those. Other distortions weren't searched for, so the crystal may be unstable against one.", "Its competing phases had fewer starts in their searches, so one with Mn may have a lower state too, which would raise the energy above the hull."]}, "run_times": {"this_property": ["Our DFT code, r²SCAN+U single point with Bader charges (20 atoms, 192 k-points, spin-polarised): 96 s on 16 vCPUs (Intel Xeon)."]}}